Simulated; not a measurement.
{"formula": "Na4Sn3S8", "space_group": "C2/c", "property": "refractive index and optical absorption", "method": {"name": "r²SCAN by independent particles, moved to HSE06's gap, without excitons, local fields, phonons or spin–orbit coupling", "program": "dft", "known_error": "In our tests on 54 crystals with direct gaps over 1.2 eV, it missed the refractive index measured below the gap by 3% on average, while Abbe numbers were about a quarter too high, and absorption near the edge was often only half the measured."}, "notes": ["The onsets share the error of HSE06's gap. In our tests on 150 semiconductors to which it gave 1 to 4 eV, HSE06 missed the measured gap by 0.3 eV on average, and was up to about 1 eV too narrow in ionic ones.", "The remaining notes are on the crystal's structure and ground state.", "The gap in r²SCAN is typically 20 to 30% too narrow, by our tests."], "structure": {"cell": {"a": 11.438, "b": 7.233, "c": 17.814, "beta": 95.24}, "sites": [["Na", "8f", 0.1436, 0.1217, 0.1624], ["Na", "8f", 0.22, 0.1511, 0.3714], ["Sn", "4e", 0, 0.5885, 0.25], ["Sn", "8f", 0.1018, 0.332, 0.9679], ["S", "8f", 0.0261, 0.1737, 0.8503], ["S", "8f", 0.0165, 0.3488, 0.4266], ["S", "8f", 0.1805, 0.4292, 0.2524], ["S", "8f", 0.2044, 0.0267, 0.0164]], "relaxed_in": "r²SCAN", "starting_structure": "a calculated one from the Materials Project"}, "values": {"refractive_index_at_long_wavelengths": 2.23, "electronic_permittivity": 4.98, "refractive_index_at_589_nm": 2.37, "refractive_index_at_589_nm_by_polarisation": {"along b": 2.35, "at 34° from c": 2.35, "at 39° from a": 2.41}, "birefringence_at_long_wavelengths": 0.051, "birefringence_at_589_nm": 0.06, "abbe_number": 10, "onset_of_direct_absorption_at_1_per_μm_eV": 2.92, "onset_above_band_gap_eV": 0.23, "onset_of_direct_absorption_at_10_per_μm_eV": 3.33, "direct_absorption_at_589_nm_per_μm": 0, "efficiency_of_an_ideal_solar_cell_0.5_μm_thick_by_direct_absorption_percent": 5.3}, "ground_state": {"method": "r²SCAN", "program": "dft", "energy_above_hull_meV_per_atom": 28, "magnetic_order": "none"}, "notes_on_the_results": {"notes": ["Every transition is moved up by 0.58 eV, which makes the least direct gap 2.80 eV, as in HSE06. The band gap in HSE06 is 2.69 eV, and without phonons nothing is absorbed between the two.", "The transition across r²SCAN's least direct gap, at Γ, is weak: its Kane energy 2|p|²/m is 0.42 eV, as a mean over polarisations. That is summed over the 2 transitions within about 0.03 eV of the lowest. The first transition at that point whose mean Kane energy is 1 eV or more lies 0.12 eV higher.", "Some polarisation reaches 1 per μm at 2.91 eV, and at 3.07 eV all of them do, a spread of 0.16 eV. The first polarisation lies at 18° from c and the last at 14° from a, 89° apart.", "Up to 10 eV, the mean ε₂, smoothed by 0.1 eV, has peaks of 3.4 at 4.5 eV and 8.4 at 6.3 eV.", "Sunlight (AM1.5G) offers 4.1 mA/cm² above the band gap of 2.69 eV, of which a film 500 nm thick on a mirror, with no reflection at its front, absorbs 2.4 by direct transitions. With only the radiative loss of a perfect absorber with that gap, a film's efficiency would be 5.3%."]}, "run_times": {"this_property": ["HSE06 single point with band energies (30 atoms, 15 k-points, bands at 7 k-points): 71 s on 32 vCPUs (AMD EPYC).", "r²SCAN single point with independent-particle optics (30 atoms, 24 k-points, 12-point k-mesh for the optics, 260 bands, k·p interpolation between the k-points): 50 s on 16 vCPUs (AMD EPYC).", "r²SCAN single point with independent-particle optics (30 atoms, 24 k-points, 1 k-point for the optics, 52 empty bands): 18 s on 16 vCPUs (AMD EPYC).", "Together these used 56 vCPU-minutes."]}}